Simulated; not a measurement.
{"formula": "BaCaBiAmO6", "space_group": "P-1", "property": "relaxed structure and formation energy", "method": {"name": "r²SCAN", "program": "dft", "known_error": "On compounds of Pa to Cm in our tests, with or without rVV10, it missed over 50 measured formation enthalpies by 0.07 to 0.08 eV per atom and 147 volumes by 2.2% on average."}, "notes": ["DFT took every step of the relaxation. No distortion of lower symmetry was looked for, except any that an order of spins or orbitals brings, so the crystal may be unstable against one.", "The values with spin–orbit coupling rest on a further run, with no atom moved and the spins started along c. All the others leave it out. With Pa to Cm we haven't tested the coupling's effect on the formation energy against measurement, and it can differ much between functionals and between programs.", "The hull is built from a list of measured and predicted phases of these elements, in the same method. Most of those were relaxed by a learned potential and then loosely by DFT, which in a few left the potential's cell as it was.", "In our tests the cohesive energies of Th to Cm missed by up to 1 eV per atom.", "Without spin–orbit coupling, which lowers free atoms of Tl, Pb, Bi and Po, the cohesive energy is too high.", "The density takes Am's mass number as 243.", "A label such as Bi1 counts that element's sites, in the structure's order.", "Nearly all the compounds of Am from which the hull is built are copies of like elements' compounds, so a missing competing phase is likelier than usual.", "A partly filled 5f shell has several states in r²SCAN, and a calculation can end in one that is up to 0.1 eV per atom above the lowest, with another gap and another ranking of the magnetic orders. In our tests against measurement, r²SCAN bound trivalent americium too weakly, by about 0.8 eV for each Am atom, and tetravalent by 0.4. So it can make americium divalent where it really isn't.", "The moments on americium are the spins alone, without the orbital moment. In trivalent americium, the usual kind, the orbital moment cancels the spin, so americium may really have no moment.", "Americium has no stable isotope, so this crystal is radioactive.", "Its gap is called direct or indirect in the zone of the magnetic cell, which is twice as large as the crystal's primitive cell and folds its bands. r²SCAN puts the filled 5f levels of americium too high and the empty ones too low, so the real gap may be much wider than r²SCAN's, as it was by 1.5 to 2 eV in our tests of three dioxides.", "With spin–orbit coupling a gap in r²SCAN is usually too narrow, so it needn't be nearer the real one than the gap without.", "r²SCAN can choose the wrong magnetic order, or give one to a crystal that really has none."], "caution": "Some of these results are doubtful; see the notes after them.", "structure": {"cell": {"a": 6.014, "b": 6.063, "c": 8.666, "alpha": 89.98, "beta": 90.28, "gamma": 90.39}, "sites": [["Ba", "2i", 0.008, 0.5301, 0.7501], ["Ca", "2i", 0.5066, 0.0286, 0.751], ["Bi", "1a", 0, 0, 0], ["Bi", "1h", 0.5, 0.5, 0.5], ["Am", "1b", 0, 0, 0.5], ["Am", "1e", 0.5, 0.5, 0], ["O", "2i", 0.1047, -0.0088, 0.2598], ["O", "2i", 0.2024, 0.3175, 0.9853], ["O", "2i", 0.1815, 0.2963, 0.5223], ["O", "2i", 0.3223, 0.8007, 0.9365], ["O", "2i", 0.2984, 0.8201, 0.5644], ["O", "2i", 0.4428, 0.58, 0.2403]], "relaxed_in": "r²SCAN", "before_relaxation": {"source": "a guess, made by putting other elements into another crystal's structure, with its cell estimated from like compounds, by learned potentials and a fit to DFT's volumes", "space_group": "P-1", "cell": {"a": 5.991, "b": 6.088, "c": 8.563, "alpha": 89.83, "beta": 89.52, "gamma": 89.77}, "sites": [["Ba", "2i", 0.0067, 0.5395, 0.7494], ["Ca", "2i", 0.4892, 0.0399, 0.7465], ["Bi", "1a", 0, 0, 0], ["Bi", "1h", 0.5, 0.5, 0.5], ["Am", "1b", 0, 0, 0.5], ["Am", "1e", 0.5, 0.5, 0], ["O", "2i", 0.121, 0.0106, 0.2364], ["O", "2i", 0.1939, 0.2818, 0.9567], ["O", "2i", 0.2147, 0.3042, 0.5336], ["O", "2i", 0.2865, 0.8115, 0.9316], ["O", "2i", 0.3189, 0.7926, 0.5634], ["O", "2i", 0.4266, 0.5707, 0.2626]]}}, "values": {"formation_energy_eV_per_atom": -2.51, "energy_above_hull_meV_per_atom": 62, "cohesive_energy_eV_per_atom": 5.08, "band_gap_eV": 1.02, "gap_is_direct": true, "least_direct_gap_eV": 1.02, "density_g_per_cm3": 7.62, "volume_Å3_per_atom": 15.8, "magnetic_order": "antiferromagnetic", "kind_of_order_is_decided_in_this_method": true, "net_moment_μB_per_formula_unit": 0.0, "formation_energy_with_spin_orbit_eV_per_atom": -2.515, "band_gap_with_spin_orbit_eV": 0.91, "dimensions_of_bonding": 3, "is_polar": false, "nearest_neighbours_Å": {"Am–O": 2.1, "Bi–O": 2.27, "Ca–O": 2.34, "Ba–O": 2.65}, "neighbours": {"Ba": "9 O at 2.65 to 3.23 Å [1 more O at 3.37 Å]", "Ca": "8 O (4 at 2.34 to 2.40 and 4 at 3.07 to 3.26 Å) [2 more O at 3.56 to 3.62 Å]", "Bi1 and Bi2": "6 O at 2.27 to 2.36 Å [BiO₆ octahedron, angles 86 to 94°]", "Am1 and Am2": "6 O at 2.10 to 2.19 Å [AmO₆ octahedron]", "O1": "1 Am at 2.18 Å, 1 Bi at 2.34 Å, 1 Ca at 2.34 Å and 2 Ba at 2.99 and 3.23 Å", "O2 and O3": "1 Am at 2.10 Å, 1 Bi at 2.27 to 2.28 Å, 2 Ba at 2.65 to 2.82 Å and 1 Ca at 3.22 to 3.26 Å", "O4 and O5": "1 Am at 2.18 to 2.19 Å, 1 Bi at 2.36 Å, 2 Ca (1 at 2.39 to 2.40 and 1 at 3.07 to 3.12 Å) and 1 Ba at 2.95 to 2.97 Å", "O6": "1 Am at 2.17 Å, 1 Bi at 2.33 Å, 1 Ca at 2.39 Å and 1 Ba at 2.79 Å"}, "shortest_distances_of_other_pairs_Å": {"Ba–Am": 3.58, "Ba–Bi": 3.58, "Ca–Am": 3.58, "Ca–Bi": 3.59}, "lowest_mixture_of_other_formulas": [{"formula": "Ba3CaBi2O9", "space_group": "Immm", "share_of_atoms": 0.3, "formation_energy_eV_per_atom": -2.241, "structure_is_from": "the Materials Project"}, {"formula": "AmO2", "space_group": "Fm-3m", "share_of_atoms": 0.24, "formation_energy_eV_per_atom": -3.092}, {"formula": "Ba2BiAmO6", "space_group": "P2_1/c", "share_of_atoms": 0.2, "formation_energy_eV_per_atom": -2.548, "structure_is_by_analogy": true}, {"formula": "CaBi2O4", "space_group": "C2/c", "share_of_atoms": 0.14, "formation_energy_eV_per_atom": -1.875, "structure_is_from": "the Materials Project"}, {"formula": "CaO", "space_group": "Fm-3m", "share_of_atoms": 0.12, "formation_energy_eV_per_atom": -3.219, "structure_is_from": "the Materials Project"}], "energy_above_that_mixture_meV_per_atom": 62}, "notes_on_the_results": {"notes": ["Through its 9 O, Ba shares faces with 1 Bi and 1 Am, edges with 2 Ba, 3 Ca, 3 Bi and 3 Am, and corners with 2 Ba and 5 Ca. Through its 8 O, Ca shares faces with 1 Bi and 1 Am, edges with 3 Ba, 2 Ca, 2 Bi and 2 Am, and corners with 5 Ba, 1 Bi and 1 Am. Through its 6 O, Bi1 shares faces with 2 Ba, edges with 2 Ba and 4 Ca, and corners with 6 Am. Through its 6 O, Bi2 shares faces with 2 Ca, edges with 4 Ba, and corners with 2 Ca and 6 Am. Through its 6 O, Am1 shares faces with 2 Ba, edges with 2 Ba and 4 Ca, and corners with 6 Bi. Through its 6 O, Am2 shares faces with 2 Ca, edges with 4 Ba, and corners with 2 Ca and 6 Bi.", "The formation energy is relative to bcc Ba, fcc Ca, rhombohedral Bi, distorted double hcp Am (antiferromagnetic in r²SCAN, unlike the real metal) and O₂ molecules.", "Another structure of this formula, one built by analogy with a form of BaCaSmBiO₆, in space group P222, lies 3 meV per atom above the crystal, which counts as a tie, and has nearly the same volume.", "Spin–orbit coupling changes the gap by at most a third, and on average narrows the direct gaps by under a third of the least one, so the bands are taken not to be inverted by it. Its band edges weren't searched for again with spin–orbit coupling, so its gap with that may be too wide."]}, "run_times": {"relaxation_and_ground_state": ["r²SCAN single point, 19 runs (spin-polarised): from 18 s (20 atoms, 32 k-points, light settings) to 1.8 min (80 atoms, 8 k-points, light settings) on 16 vCPUs (Intel Xeon), summing to 16 min.", "r²SCAN relaxation, 2 runs (spin-polarised): 3.8 min (40 atoms, 16 k-points, 7 steps) and 8.9 min (20 atoms, 64 k-points, 13 steps) on 16 vCPUs (Intel Xeon).", "r²SCAN single point with band energies, 3 runs (40 atoms, spin-polarised): from 60 s (12 k-points, bands at 12 k-points) to 3.6 min (54 k-points, bands at 45 k-points) on 16 vCPUs (Intel Xeon), summing to 7.8 min.", "r²SCAN+SOC single point with band energies (40 atoms, 12 k-points, bands at 12 k-points): 32 min on 16 vCPUs (Intel Xeon).", "Together these used 18 vCPU-hours."]}}